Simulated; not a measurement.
{"property": "formation energy and charge levels of a defect in a 2D semiconductor or insulator", "host": "monolayer PtSe₂ (1T)", "formula": "PtSe2", "defect": "Rh on a site of Pt beside O on a site of Se", "symbol": "Rh_Pt–O_Se", "series": ["Atoms on a site of Pt, beside O on a site of Se, in monolayer PtSe₂, with what is put in changing", "Monolayers with Rh on the site of a cation beside O on the site of an anion, with the host changing"], "method": "Plane-wave PAW DFT in our DFT code, on a free-standing monolayer that repeats only in its plane, with no symmetry and no vibrations. r²SCAN+rVV10 made 77 rough relaxations in a cell of 36 sites at one k-point, from different sites, remade bonds, random moves and net spins, and from the lowest neutral shapes among 120 relaxations in a learned potential. The search had no starts from the learned potential PET-MAD. In 3,051 other cases its starts gave a neutral form over 0.1 eV (4% of a typical gap) below the other first starts' in 1.0%, and such a form of another defect in 2.4%. That test covered only neutral states. r²SCAN+rVV10 relaxed the lowest few at each charge in the main cell of 75 sites at Γ, and HSE06, which has no dispersion here, relaxed the lowest few of those, and each charge's shape at the next. r²SCAN+rVV10 also tried HSE06's lowest. rev-vdW-DF2 relaxed only r²SCAN+rVV10's lowest, or failing that HSE06's. Each of these three functionals has its own lattice, which is held. Forces were brought under 0.025 eV/Å. The charges from −2 to +2 were tried. The screened hybrid is a single point on HSE06's structure. It is r²SCAN with a share of exact exchange that follows the sheet's calculated screening, from 6% at short range to 100% at long range. Spin–orbit coupling is only in the values that name it, which are single points with any moment along the normal. Each listed charge's lowest state in the main cell was tested by our DFT code's search for lower electronic states. A charged cell is corrected to a lone defect by our own form of the dielectric-slab correction (after Komsa and others, Phys. Rev. X 4, 031044), with r²SCAN+rVV10's static polarisabilities and the far atoms' potentials.", "lab_check_and_known_error": "This kind missed its lab check for levels, sites and ionisation energies, and passed it for the type of doping. The levels were measured by tunnelling in Mo and W dichalcogenides on substrates, while these sheets are free, and are themselves uncertain by 0.1 to 0.35 eV. With spin–orbit shifts added, HSE06's one-electron levels missed 21 measured depths by 0.30 eV on average (14% of the gap, against a mark of 10%), mostly by being shallower, and ordered 87% of clearly different pairs rightly. Its charge transition levels missed 12 by 0.29 eV (15%), the screened hybrid's by 0.27 (14%), and both ordered only 55% rightly. HSE06 had the measured type of doping in 24 of 26 cases, and the site, shape or spin in 10 of 14, some of them measured on thicker crystals, and two hosts' ionisation energies missed by 3% on average. Before doubtful measurements were set aside those were 25 of 29, 10 of 15 and, for three hosts, 6%. No formation energy was checked against a measurement. In r²SCAN+rVV10, and mostly in Mo and W dichalcogenides, a cell about twice as large moved formation energies and levels by 0.02 eV on average (under 1% of the mean energy or gap), though a shallow carrier's can move by 0.2. In that functional VASP repeated 49 formation energies to 0.02 eV on average (0.7% of their mean size), and 99 levels to under 0.01 eV (0.3% of the gap). In 59 cases from across this kind, a search with three times the starts found an HSE06 state that was over 0.1 eV lower (4% of a typical gap) at 10 of 195 charges, by up to 0.85 eV, though at none in a Mo or W dichalcogenide.", "definitions": "A defect counts as named while its guests stay near their sites and no other atom leaves its own by most of a bond. Other defects of the same atoms, such as swaps, weren't searched in full. Charge transition levels are thermodynamic, between the lowest shapes and spins found at each charge, and include the weakly screened energy of charging a sheet in vacuum. Of the band gaps, only the screened hybrid's and G₀W₀'s have that energy too, so a level just beyond another method's edge (a negative depth) can be inside a free sheet's gap. The screened hybrid's depths can be a few tenths of an eV too large, as its gap is mostly wider than G₀W₀'s and lacks spin–orbit coupling. A substrate or a dielectric would narrow the gap, and make donors and acceptors shallower. A carrier spreads over the cell if its mean weight on the outer half of the atoms is over 60% of that on all. A charge that is only such a carrier isn't counted, and a method that doesn't hold a charge has no value for its levels. A defect that is positive at mid-gap acts as a donor, and one that is negative as an acceptor, while a neutral one may still be a deep trap. There two charges are given where a level lies within 0.1 eV, and a neutral defect's spread carrier counts as given up. The screening length is 2π times the in-plane polarisability. One-electron levels are Kohn–Sham eigenvalues above that method's valence band, aligned by the far atoms with no charge correction. They're among the ten bands on either side of the last filled one, less those that spread over the cell. Without spin or spin–orbit coupling each holds two electrons. HSE06's solid reservoirs have r²SCAN+rVV10's cells, which are scaled to its own minimum unless they hold layers, chains or molecules. In a limit that is rich in one of the host's elements, the monolayer sets the other's, and no further compound is considered. A method in which the monolayer is unstable against its elements has no such limits. Heights count from the bent sheet, and nearest atoms are in Å from the defect's middle, with z along the normal. Moments are Hirshfeld's. A small v is a vacancy.", "notes": ["HSE06 suits metals poorly, so its formation energies that rest on metallic Pt are less sure, though the levels don't rest on that. In HSE06, r²SCAN+rVV10 and rev-vdW-DF2 that metal has a cohesion of about 4.9, 6.1 and 5.9 eV an atom.", "HSE06 suits metals poorly, so its formation energies that rest on metallic Rh are less sure, though the levels don't rest on that. In HSE06, r²SCAN+rVV10 and rev-vdW-DF2 that metal has a cohesion of about 4.4, 5.8 and 6.1 eV an atom.", "Rh_Pt–O_Se(+1) has another spin within 0.05 eV in HSE06, so its spin is undecided.", "At the charge +2, HSE06 didn't hold a further hole at the defect.", "In r²SCAN+rVV10 the level to the charge -2 lies well inside the conduction band, and isn't listed."], "host_values": {"lattice_constants_Å": {"HSE06": [3.692], "r²SCAN+rVV10": [3.684], "rev-vdW-DF2": [3.719]}, "bonds_in_HSE06_Å": {"Pt–Se": [2.5]}, "band_gap_eV": {"HSE06": 1.98, "screened hybrid": 2.47, "r²SCAN+rVV10": 1.57, "rev-vdW-DF2": 1.3, "r²SCAN+rVV10 with spin–orbit coupling": 1.4, "G₀W₀ from r²SCAN, on HSE06's structure": 2.35}, "valence_band_from_the_vacuum_eV": {"HSE06": -6.13, "screened hybrid": -6.44, "r²SCAN+rVV10": -5.95, "rev-vdW-DF2": -5.86, "r²SCAN+rVV10 with spin–orbit coupling": -5.75}, "static_screening_length_in_r²SCAN+rVV10_Å": 45.9, "formation_energy_eV_per_formula_unit": {"HSE06": -1.55, "r²SCAN+rVV10": -1.06, "rev-vdW-DF2": -0.88}}, "formation_energy_when_neutral_eV": {"from fcc Rh, O₂ gas, fcc Pt and solid Se (P3_121)": {"HSE06": 1.07, "r²SCAN+rVV10": 0.69, "rev-vdW-DF2": 0.6}, "on the two limits": "They are lower bounds, since a guest's own compounds with the host's elements may form first, which can raise them by several eV.", "Pt-rich, with Rh from fcc Rh and O from O₂ gas": {"HSE06": 0.3, "r²SCAN+rVV10": 0.16, "rev-vdW-DF2": 0.16}, "Se-rich, with Rh from fcc Rh and O from O₂ gas": {"HSE06": -0.48, "r²SCAN+rVV10": -0.38, "rev-vdW-DF2": -0.28}}, "energy_to_part_it_into_its_two_neutral_defects_eV": {"HSE06": 0.27, "r²SCAN+rVV10": 0.25, "rev-vdW-DF2": 0.2}, "charge_with_the_Fermi_level_at_mid_gap": {"HSE06": "-1", "screened hybrid": "0 or -1", "r²SCAN+rVV10": "0 or -1", "rev-vdW-DF2": "0 or -1"}, "charges_stable_within_the_gap": {"HSE06": [0, -1], "screened hybrid": [1, 0, -1]}, "charge_transition_levels": [{"transition": "(+1/0)", "from_the_vacuum_eV": {"HSE06": -6.33, "screened hybrid": -6.29, "r²SCAN+rVV10": -6.18, "rev-vdW-DF2": -6.11, "r²SCAN+rVV10 with spin–orbit coupling": -6.09}, "above_the_valence_band_eV": {"HSE06": -0.2, "screened hybrid": 0.15, "r²SCAN+rVV10": -0.23, "rev-vdW-DF2": -0.25, "r²SCAN+rVV10 with spin–orbit coupling": -0.33}, "below_the_conduction_band_eV": {"HSE06": 2.18, "screened hybrid": 2.32, "r²SCAN+rVV10": 1.81, "rev-vdW-DF2": 1.55, "r²SCAN+rVV10 with spin–orbit coupling": 1.73}}, {"transition": "(0/-1)", "from_the_vacuum_eV": {"HSE06": -5.36, "screened hybrid": -5.28, "r²SCAN+rVV10": -5.22, "rev-vdW-DF2": -5.2, "r²SCAN+rVV10 with spin–orbit coupling": -5.22}, "above_the_valence_band_eV": {"HSE06": 0.77, "screened hybrid": 1.16, "r²SCAN+rVV10": 0.73, "rev-vdW-DF2": 0.66, "r²SCAN+rVV10 with spin–orbit coupling": 0.53}, "below_the_conduction_band_eV": {"HSE06": 1.21, "screened hybrid": 1.31, "r²SCAN+rVV10": 0.84, "rev-vdW-DF2": 0.64, "r²SCAN+rVV10 with spin–orbit coupling": 0.86}}], "agreement_of_the_methods": "HSE06, r²SCAN+rVV10 and rev-vdW-DF2 agree on the sign of the formation energy from the elements, and span 0.47 eV, or 44% of the largest. HSE06, screened hybrid, r²SCAN+rVV10 and rev-vdW-DF2 agree on its charge at mid-gap, though a level lies close to there. From the vacuum, the 4 functionals' (+1/0) levels span 0.22 eV, or 11% of HSE06's gap. From the vacuum, the 4 functionals' (0/-1) levels span 0.16 eV, or 8% of HSE06's gap.", "states": [{"charge": 1, "method": "HSE06", "net_spin_μB": 2, "structure": "One Rh lies 0.22 Å sideways from a site of Pt, with 1 O at 2.01 Å and 5 Se at 2.49 (×3) and 2.51 (×2) Å. One O lies 0.65 Å inwards from a site of Se, with 1 Rh at 2.01 Å and 2 Pt at 2.18 Å. The two sites are 2.50 Å apart. The Rh and the O are 2.01 Å apart.", "largest_moments_μB": ["O 0.42", "Rh 0.34", "Se 0.16", "Se 0.16", "Se 0.12", "Se 0.12", "Se 0.06"], "Bader_charges_e": ["Rh +0.55", "O -0.81"], "one_electron_levels_in_the_gap_eV": {"HSE06": ["1.92: up, empty, 54% on Se, 39% on Pt", "0.26: down, empty, 80% on Se, 14% on Pt, 5% on Rh", "0.90: down, empty, 32% on Se, 29% on O, 29% on Rh, 9% on Pt"], "r²SCAN+rVV10 with spin–orbit coupling": ["0.04: empty", "0.27: empty", "1.32: empty", "1.36: empty"]}, "charge_correction_eV": 0.69, "nearest_atoms": ["Rh 0.00 -0.96 -0.03", "O 0.00 0.96 0.56", "Pt -1.77 1.99 -0.17", "Pt 1.77 1.99 -0.17", "Se 0.00 -3.14 -1.23", "Se 1.78 -2.15 1.28", "Se -1.78 -2.15 1.28", "Se 1.86 -0.14 -1.47", "Se -1.86 -0.14 -1.47", "Se 0.00 3.15 -1.51", "Se 3.58 0.96 1.22", "Se -3.58 0.95 1.22", "Se -1.79 4.08 1.20", "Se 1.79 4.08 1.20", "Pt 1.83 -4.32 0.03", "Pt -1.83 -4.32 0.03", "Pt 3.65 -1.18 -0.07", "Pt -3.65 -1.18 -0.07"], "next_states_found": [{"higher_by_eV": {"HSE06": 0.02}, "net_spin_μB": 0, "structure": "One Rh lies 0.19 Å sideways from a site of Pt, with 1 O at 2.02 Å and 5 Se at 2.47 and 2.50 (×4) Å. One O lies 0.68 Å inwards from a site of Se, with 1 Rh at 2.02 Å and 2 Pt at 2.17 Å. The two sites are 2.50 Å apart. The Rh and the O are 2.01 Å apart. Its moments are opposed (a broken-symmetry state), so this isn't a true gap between multiplets."}]}, {"charge": 0, "method": "HSE06", "net_spin_μB": 1, "structure": "One Rh lies 0.15 Å sideways from a site of Pt, with 1 O at 2.03 Å and 5 Se at 2.48 and 2.50 (×4) Å. One O lies 0.68 Å inwards from a site of Se, with 1 Rh at 2.03 Å and 2 Pt at 2.17 Å. The two sites are 2.50 Å apart. The Rh and the O are 2.03 Å apart.", "largest_moments_μB": ["O 0.44", "Rh 0.36"], "Bader_charges_e": ["Rh +0.56", "O -0.81"], "one_electron_levels_in_the_gap_eV": {"HSE06": ["1.91: up, empty, 54% on Se, 39% on Pt", "0.99: down, empty, 31% on O, 31% on Rh, 29% on Se, 9% on Pt"], "r²SCAN+rVV10 with spin–orbit coupling": ["0.29: empty", "1.31: empty", "1.35: empty"]}, "nearest_atoms": ["Rh 0.00 -0.97 -0.08", "O 0.00 0.97 0.52", "Pt 1.77 2.02 -0.17", "Pt -1.77 2.03 -0.17", "Se 0.00 -3.14 -1.28", "Se -1.81 -2.10 1.24", "Se 1.80 -2.10 1.24", "Se 1.89 -0.10 -1.46", "Se -1.89 -0.10 -1.46", "Se 0.00 3.18 -1.50", "Se 3.58 1.00 1.22", "Se -3.59 1.01 1.22", "Se -1.78 4.13 1.21", "Se 1.78 4.13 1.21", "Pt -1.83 -4.27 -0.01", "Pt 1.83 -4.27 -0.02", "Pt -3.69 -1.12 -0.06", "Pt 3.69 -1.12 -0.06"]}, {"charge": -1, "method": "HSE06", "net_spin_μB": 0, "structure": "One Rh lies 0.08 Å along the normal and 0.11 Å sideways from a site of Pt, with 1 O at 2.21 Å and 5 Se at 2.44, 2.47 (×2) and 2.50 (×2) Å. One O lies 0.58 Å inwards and 0.05 Å sideways from a site of Se, with 2 Pt at 2.13 Å and 1 Rh at 2.21 Å. The two sites are 2.50 Å apart. The Rh and the O are 2.22 Å apart.", "Bader_charges_e": ["Rh +0.49", "O -0.92"], "one_electron_levels_in_the_gap_eV": {"HSE06": ["0.07: filled, 79% on Se, 8% on Pt, 7% on O, 6% on Rh", "0.10: filled, 85% on Se, 13% on Pt"], "r²SCAN+rVV10 with spin–orbit coupling": ["0.01 (×2): filled", "0.09 (×2): filled", "0.14 (×2): filled"]}, "charge_correction_eV": 0.76, "nearest_atoms": ["Rh 0.00 -1.04 -0.17", "O 0.00 1.04 0.61", "Pt -1.73 2.00 -0.17", "Pt 1.73 2.00 -0.18", "Se 1.80 -2.11 1.20", "Se -1.80 -2.11 1.20", "Se 0.00 -3.20 -1.28", "Se 1.87 -0.10 -1.49", "Se -1.87 -0.10 -1.49", "Se 0.00 3.16 -1.51", "Se 3.56 0.97 1.20", "Se -3.56 0.97 1.20", "Se -1.77 4.11 1.20", "Se 1.77 4.11 1.20", "Pt 1.83 -4.30 -0.01", "Pt -1.83 -4.30 -0.02", "Pt 3.67 -1.14 -0.10", "Pt -3.67 -1.14 -0.10"]}], "lowest_neutral_shapes_of_the_search": [{"method": "r²SCAN+rVV10, roughly, in the small cell", "above_the_lowest_eV": 0.0, "net_spin_μB": 1, "structure": "One Rh lies 0.14 Å sideways from a site of Pt, with 1 O at 2.06 Å and 5 Se at 2.48 and 2.50 (×4) Å. One O lies 0.67 Å inwards from a site of Se, with 1 Rh at 2.06 Å and 2 Pt at 2.16 and 2.18 Å. The two sites are 2.51 Å apart. The Rh and the O are 2.06 Å apart."}, {"method": "r²SCAN+rVV10, roughly, in the small cell", "above_the_lowest_eV": 1.65, "net_spin_μB": 1, "structure": "One Rh lies 0.05 Å sideways from a site of Pt, with 5 Se at 2.39, 2.46, 2.49 (×2) and 2.50 Å. One O lies 0.35 Å beyond the sheet's outer plane of atoms, with 1 Se at 1.77 Å and 1 Pt at 2.14 Å. A site of Se is empty, and around it Pt–Pt is 3.88 Å, against 3.68 Å in the perfect sheet. The two sites are 2.50 Å apart. Of the host's atoms, these have drawn apart: Pt–Se from 2.51 to 3.06 Å. The Rh and the O are 3.09 Å apart."}, {"method": "r²SCAN+rVV10, roughly, in the small cell", "above_the_lowest_eV": 1.8, "net_spin_μB": 1, "structure": "One Rh lies 0.19 Å sideways from a site of Pt, with 1 O at 2.06 Å and 5 Se at 2.38 (×2), 2.48 and 2.54 (×2) Å. One O lies 0.96 Å inwards and 0.94 Å sideways from a site of Se, with 1 Se at 1.90 Å, 1 Rh at 2.06 Å and 1 Pt at 2.11 Å. From it, that site's other neighbours are 1 Pt at 3.08 Å. The two sites are 2.51 Å apart. The Rh and the O are 2.05 Å apart."}], "run_times": ["r²SCAN+rVV10 single point in our DFT code (36 atoms): 16 s on 4 vCPUs (AMD EPYC).", "r²SCAN+rVV10 rough relaxations of the search, up to eight in turn, in our DFT code, 16 runs (36 atoms): 47 to 1,486 s each on 4 vCPUs (AMD EPYC 9755).", "relaxations with a learned potential, and not DFT (36 atoms): 8 s on one shared H100.", "r²SCAN+rVV10 single point in our DFT code, 5 runs (75 atoms): 33 to 182 s each on 16 vCPUs (AMD EPYC, AMD EPYC 9755).", "r²SCAN+rVV10 relaxation in our DFT code, 13 runs (75 atoms): 133 to 602 s each on 16 vCPUs (AMD EPYC 9755, Intel Xeon 6975P-C).", "HSE06 single point in our DFT code (75 atoms): 195 s on 16 vCPUs (AMD EPYC).", "HSE06 relaxation in our DFT code, 8 runs (75 atoms): 13 to 28 s each on one H100.", "HSE06 search for a lower electronic state in our DFT code, 3 runs (75 atoms): 36 to 46 s each on one H100.", "r²SCAN+rVV10 search for a lower electronic state in our DFT code, 4 runs (75 atoms): 382 to 1,431 s each on 16 vCPUs (AMD EPYC 9755, Intel Xeon 6975P-C).", "screened hybrid single point in our DFT code (75 atoms): 23 s on one H200.", "screened hybrid single point with a search for a lower electronic state in our DFT code, 3 runs (75 atoms): 39 to 92 s each on one H100.", "rev-vdW-DF2 single point in our DFT code (75 atoms): 33 s on 16 vCPUs (AMD EPYC).", "rev-vdW-DF2 relaxation with a search for a lower electronic state in our DFT code, 3 runs (75 atoms): 123 to 384 s each on 16 vCPUs (AMD EPYC 9755).", "r²SCAN+rVV10 spin–orbit single point in our DFT code (75 atoms): 12 s on one H100.", "r²SCAN+rVV10 spin–orbit single point with a search for a lower electronic state in our DFT code, 3 runs (75 atoms): 20 to 35 s each on one H100."]}